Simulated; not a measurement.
{"formula": "IrSbTe", "space_group": "P2_13", "property": "dielectric response", "method": {"name": "r²SCAN perturbation theory, at 0 K", "program": "dft", "known_error": "In our tests against measurements, in r²SCAN, electronic permittivities over 5, in transition metals' compounds, were typically 16% too high (12 crystals), and static ones from 20 to 40 were 16% off (20, mostly measured at room temperature)."}, "notes": ["In our tests on crystals that have gaps under 1.5 eV and no Pb or Bi, the electronic permittivity was up to 40% off.", "The indices and the reflectance, at normal incidence, hold well below the gap and above the vibrations, and the polarisability is by Clausius and Mossotti's relation.", "Tensors have x along a and y in the plane of a and b, and a Born tensor is that of the atom at its site's listed position, with a row for each direction of the field.", "The listed frequencies are harmonic, at Γ and transverse, with each degenerate set given once. Stability away from Γ wasn't calculated.", "The static permittivity is for a cell that keeps its shape, so it leaves out any part from a piezoelectric strain.", "The values leave out spin–orbit coupling."], "caution": "Some of these results are doubtful; see the notes after them.", "values": {"static_permittivity": 23.3, "electronic_permittivity": 17.8, "ionic_permittivity": 5.52, "refractive_index": 4.22, "principal_refractive_indices": [4.222, 4.222, 4.222], "birefringence": 0.0, "reflectance_below_the_gap": 0.381, "electronic_polarisability_Å3_per_formula_unit": 13.6, "static_permittivity_tensor": [[23.3, 0, 0], [0, 23.3, 0], [0, 0, 23.3]], "electronic_permittivity_tensor": [[17.8, 0, 0], [0, 17.8, 0], [0, 0, 17.8]], "born_charges_e": [{"site": "Ir", "mean": -4.75, "tensor": [[-4.75, -0.99, -0.3], [-0.3, -4.75, -0.99], [-0.99, -0.3, -4.75]]}, {"site": "Sb", "mean": 3.42, "tensor": [[3.42, 0.14, 0.18], [0.18, 3.42, 0.14], [0.14, 0.18, 3.42]]}, {"site": "Te", "mean": 1.33, "tensor": [[1.33, 0.25, -0.03], [-0.03, 1.33, 0.25], [0.25, -0.03, 1.33]]}], "infrared_active_frequencies_cm-1": [95, 143, 148, 161, 182, 191, 199, 207], "permittivity_that_each_adds": [0.54, 1.3, 0.23, 0.09, 0.05, 0.08, 3.13, 0.1], "other_optical_frequencies_cm-1": [96, 110, 147, 154, 183, 194], "highest_polar_longitudinal_frequency_cm-1": 219}, "structure": {"cell": {"a": 6.448}, "sites": [["Ir", "4a", 0.0021, 0.0021, 0.0021], ["Sb", "4a", 0.6268, 0.6268, 0.6268], ["Te", "4a", 0.3749, 0.3749, 0.3749]], "relaxed_in": "r²SCAN", "starting_structure": "a calculated one from the Materials Project"}, "ground_state": {"method": "r²SCAN", "program": "dft", "energy_above_hull_meV_per_atom": 0, "magnetic_order": "none"}, "notes_on_the_results": {"notes": ["The k-mesh may be coarse for the vibrations. It wasn't refined further, since a small error in their forces would change the static permittivity by under 4%.", "The least direct gap is only 1.29 eV in r²SCAN, whose gaps are usually too narrow, so the electronic permittivity and the figures that follow from it may be too large. In our tests r²SCAN's ε∞ was 7% above measurement in GaAs, but 29% in Cu₂O, whose band edge has d states.", "Of the 5.52 that the ions add to the mean permittivity, 3.13 comes from the vibration at 199 cm⁻¹ (kinetic energy 41% Sb, 40% Ir and 19% Te), 1.30 from that at 143 cm⁻¹ (73% Ir, 15% Sb and 12% Te) and 0.54 from that at 95 cm⁻¹ (42% Ir, 30% Te and 29% Sb). The polar vibrations' mean frequency, weighted by what each adds and taken over inverse squares, is 158 cm⁻¹.", "The lowest optical vibration's kinetic energy is 42% Ir, 30% Te and 29% Sb, and the highest one's 54% Sb and 42% Te.", "The remaining notes are on the crystal's structure and ground state.", "Without spin–orbit coupling, a narrow gap in r²SCAN of a compound of Sb, Te, Hg or Tl can be too wide as well as too narrow."]}, "run_times": {"this_property": ["r²SCAN DFPT Γ-point phonons, permittivity and Born charges with their ground state (12 atoms, 5×5×5 k-mesh, 5×5×5 k-mesh for the density and further k-points of its own for the field's response): 53 s on 16 vCPUs (AMD EPYC)."]}}